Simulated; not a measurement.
{"title": "On chlorinated monoclinic HfO₂(-111), with 9.2 Cl per nm², one Hf atom takes 3 acac in exchange for the surface's halide", "sort": "ligand exchange", "process": "A model of a step in thermal atomic layer etching. Materials and reagents are varied systematically, so this pair needn't be a known or workable etch.", "surface": "chlorinated monoclinic HfO₂(-111), with 9.2 Cl per nm². The reacting atom is one of the top Hf atoms, chosen for its bonds to Cl. As prepared it has 4 O and 3 Cl as neighbours, of which no Cl is terminal. But the starting surface here is a rebuilt form that a search found, 0.76 eV below the prepared one in r²SCAN+rVV10, in which the Hf atom has already come out onto the surface, 3.2 Å from its site, and has 5 Cl and 1 O as neighbours. Some O and Cl have also changed sites.", "notation": "Each energy is that of its equation's right side less the left, so it's negative where energy is released. What isn't in square brackets is a gas. acac is acetylacetonate.", "series": [{"series": "On surfaces of HfO₂ that end in a halide, a metal atom takes 3 acac in exchange for the surface's halide", "what_changes": "the face or the site", "here": "chlorinated monoclinic HfO₂(-111), with 9.2 Cl per nm²"}, {"series": "On chlorinated monoclinic HfO₂(-111), with 9.2 Cl per nm², one Hf atom takes 3 of an anionic ligand in exchange for the surface's halide", "what_changes": "the ligand", "here": "acac"}, {"series": "On chlorinated monoclinic HfO₂(-111), with 9.2 Cl per nm², one Hf atom takes one acac after another", "what_changes": "their number", "here": 3}], "method": {"slab": "The slab was cut from the bulk crystal, with 3 trilayers, of which the lowest is held. Some of the top layer's O were each exchanged for two Cl, at places that were sought with the learned potential PET-MAD and ranked in r²SCAN+rVV10. Its back has the same ending, which is held too. For this record DFT relaxed all but the 42 held atoms of the slab's 120 (Hf₃₆O₆₀Cl₂₄), in a periodic cell of 11.87 by 12.09 Å at 114° (1.31 nm²) that is 30 Å high.", "dft": "Plane-wave PAW DFT in our DFT code, with a cutoff of 570 eV (around which the plane waves fade out), the Γ point alone, Gaussian smearing of 0.02 eV and a dipole correction. Each gas is one molecule in a box, at the same cutoff. Structures were converged on r²SCAN+rVV10's own forces, to 0.03 eV/Å unless a doubt says otherwise, by our optimiser, in which a learned potential only chooses the next point. Each energy is then a single point with a search for lower electronic states, magnetic ones included. The values in HSE06-D3(BJ), rev-vdW-DF2, RPBE and ωB97M-V are such single points on r²SCAN+rVV10's structures, and not those methods' own minima or saddles. RPBE has no dispersion term, so can put a state that dispersion binds, as it does a large adsorbed molecule, far too high.", "search": "Each changed surface was searched with the potential PET-MAD-S 1.6, learned from r²SCAN without spin, with D3(BJ) added, in 288 to 576 relaxations from random starts, short hot dynamics, ligands placed anew and hops of anions. Only forms in which every ligand is whole and bonded to the reacting atom, and no other metal atom has moved by over 1.6 Å, were counted. Those counts include a deeper search, from new starts and with more moves of anions, for the starting surface, the surface with 2 acac on its Hf atom and 2 Cl fewer, the surface with 3 acac on its Hf atom and 3 Cl fewer and the surface without its Hf atom and 4 Cl. The prepared surface stays the start unless DFT puts another form over 0.1 eV lower. For the surface with 3 acac on its Hf atom and 3 Cl fewer, DFT also relaxed a form that was found from another start, or on the matching slab of Zr. The vacancy was also searched without the limit on moves, which gained 0.1 eV at most. More starts were then made from these states' forms and their relatives' (with other ligands, or more or fewer, on this slab or a like one), and most were first relaxed and ranked with a second learned potential. Such a start led DFT to the given form of [the starting surface]. This record's counts and times leave out that ranking, and the starts that weren't kept. Molecules' shapes and spins were searched with the learned potential OrbMol-v2. DFT relaxed the lowest one or few of each, and its own lowest is given. A lower form may exist."}, "known_errors": ["This sort missed our check against the temperatures at which chlorosilanes and TiCl₄ begin to etch fluoride powders, which tests only an order. Over 17 cases, the energy of an atom's whole removal from one flat face in r²SCAN+rVV10 put 28 of 38 like pairs (74%) in the measured order, where the mark was 75% and chance gives 50%. Those cases rest on seven slabs, and no other ligand or sort of surface was tested.", "A search with twice the effort and another seed led DFT to a form of one of the changed surfaces over 0.1 eV lower in 11 of 46 repeated cases (by up to 1.33 eV). Those repeats were made without any deeper search. On halides, slabs with 1.5 to 2.1 times the atoms changed 12 cases' energies by 0.076 eV on average (2.1% of their mean size), and by at most 0.22. VASP, on the same structures and where it found the same total moments, changed 26 cases' energies by 0.035 eV on average (1.3% of their mean size), and by at most 0.18. A finer k-mesh changed 24 cases' energies by 0.007 eV on average (0.2% of their mean size), and by at most 0.08.", "With two or more ligands on the atom, one search alone can miss a far lower form. ", "Molecules and crystals passed our check of the changes between like cases, against measured or tabulated enthalpies, which include the vibrations that these energies lack. r²SCAN+rVV10's mean errors, with their shares of the enthalpies' mean size, were 0.17 eV (5%) for 19 sublimations of halides, 0.10 eV (9%) for 13 gaseous dimers and adducts, 0.31 eV (33%) for 9 gas reactions that each exchange two to four F for Cl (half of it from InF₃ alone) and 0.33 eV (35%) for 4 reactions that form gaseous acetylacetonates. In the first two groups its values mostly lie above the enthalpies. On r²SCAN+rVV10's structures the four shares were 4, 8, 50 and 52% in HSE06-D3(BJ); 11, 10, 39 and 46% in rev-vdW-DF2; 43, 42, 41 and 53% in RPBE; 4, 5, 35 and 24% in ωB97M-V.", "Energies are electronic ones, extrapolated to no smearing, with no zero-point, thermal or entropy terms and no spin–orbit coupling. They hold for this slab and coverage, and the slab's size wasn't varied for this case.", "These are differences between minima. No barrier was calculated, nor any decomposition of the ligands, and each gas is the one written molecule, though some would condense or form larger ones."], "doubts": ["Its Cl are crowded, as close as about 3 Å, so taking one off also releases strain.", "Some of these results are doubtful; see the notes after them."], "values": [{"quantity": "energy to take up the last ligand from its acid", "definition": "[the surface with 2 acac on its Hf atom and 2 Cl fewer] + Hacac → [the surface with 3 acac on its Hf atom and 3 Cl fewer] + HCl", "eV": {"r²SCAN+rVV10": -0.09, "HSE06-D3(BJ)": 0.07, "ωB97M-V": -0.22}}, {"quantity": "energy for the atom to leave with its ligands", "definition": "[the surface with 3 acac on its Hf atom and 3 Cl fewer] → [the surface without its Hf atom and 4 Cl] + HfCl(acac)₃", "eV": {"r²SCAN+rVV10": 2.16, "HSE06-D3(BJ)": 2.43, "rev-vdW-DF2": 1.55, "ωB97M-V": 2.53}}, {"quantity": "energy for the atom to leave as its plain halide", "definition": "[the starting surface] → [the surface without its Hf atom and 4 Cl] + HfCl₄", "eV": {"r²SCAN+rVV10": 2.27, "HSE06-D3(BJ)": 2.53, "rev-vdW-DF2": 1.85, "RPBE": 0.02, "ωB97M-V": 2.51}, "agreement": "The 4 methods with dispersion agree on the sign, and span 0.68 eV, or 30% of r²SCAN+rVV10's value."}, {"quantity": "energy of the whole removal from this site", "definition": "[the starting surface] + 3 Hacac → [the surface without its Hf atom and 4 Cl] + HfCl(acac)₃ + 3 HCl", "eV": {"r²SCAN+rVV10": 1.37, "HSE06-D3(BJ)": 1.86, "rev-vdW-DF2": 1.2, "ωB97M-V": 1.32}}], "notes": ["With 2 acac, 1 of the surface's own O has changed site. That state's energy includes this, on which the methods can differ much.", "With 2 acac, the Hf atom has moved 2.2 Å from its place in the rebuilt surface.", "In the search for the surface with 3 acac on its Hf atom and 3 Cl fewer, the learned potential met a form 0.17 eV below the given one, in which a ligand was no longer bonded to the reacting atom, and which DFT didn't calculate. That form was passed over, so the state may be metastable.", "With 3 acac, 1 of the surface's own O has changed site. That state's energy includes this, on which the methods can differ much.", "With 3 acac, the Hf atom has moved 2.1 Å from its place in the rebuilt surface.", "Around the vacancy, 1 of the surface's own O has changed site. That state's energy includes this, on which the methods can differ much."], "states": {"about": "All of these are r²SCAN+rVV10's, unless a key names another method. An atom's number is its place in the cell, and a bonded neighbour is any atom within about 1.3 times the sum of the covalent radii. A slab's gap and edges are those of the whole thin slab at its k-points, surface states and underside included, so they aren't the material's own. Where a molecule has no bound empty level, its LUMO is a state of its box. The dipole is the whole cell's, and is positive where its positive end is on top. Numbers differ from state to state. Positions are those of the reacting atom, its ligands and their bonded neighbours, or of the atoms around a vacancy, with the vacuum along +z.", "each": [{"state": "the starting surface", "formula": "Hf₃₆O₆₀Cl₂₄", "other_starts_relaxed_by_dft_lie_higher_by_eV": [0.72, 0.72, 0.75, 0.76], "bonded_neighbours_Å": {"Hf107": "O104 2.06, Cl109 2.29, Cl110 2.34, Cl120 2.50, Cl114 2.52, Cl116 2.86"}, "bonds_that_tie_it_to_the_surface_Å": {"Hf107": [2.06, 2.5, 2.52, 2.86]}, "bader_charges_e": {"Hf107": 2.5}, "gap_eV": {"r²SCAN+rVV10": 3.55, "HSE06-D3(BJ)": 4.51}, "band_edges_from_the_vacuum_eV": {"r²SCAN+rVV10": {"highest_filled": -7.9, "lowest_empty": -4.36}, "HSE06-D3(BJ)": {"highest_filled": -8.5, "lowest_empty": -4.0}}, "dipole_e_Å": -0.1, "positions_Å": "O104 6.71 9.08 15.71; Hf107 6.29 8.54 17.65; Cl109 7.94 8.76 19.23; Cl110 4.61 7.65 19.00; Cl114 7.03 6.25 16.92; Cl116 3.93 8.69 16.04; Cl120 5.54 10.93 17.63"}, {"state": "the surface with 2 acac on its Hf atom and 2 Cl fewer", "formula": "Hf₃₆C₁₀H₁₄O₆₄Cl₂₂", "other_starts_relaxed_by_dft_lie_higher_by_eV": [0.0, 0.11, 2.3, 2.3, 2.36, 2.36], "bonds_that_tie_it_to_the_surface_Å": {"Hf107": [2.09, 3.06]}, "ligands'_bonds_to_metal_atoms_Å": ["acac: O119–Hf107 2.06, O125–Hf107 2.05", "acac: O133–Hf107 2.06, O139–Hf107 2.12"], "rise_from_its_starting_place_Å": 0.23, "bader_charges_e": {"Hf107": 2.71, "O119": -1.23, "O125": -1.24, "O133": -1.24, "O139": -1.24, "sum over the ligands": -1.21}, "gap_eV": {"r²SCAN+rVV10": 3.5, "HSE06-D3(BJ)": 4.37}, "dipole_e_Å": 1.27}, {"state": "the surface with 3 acac on its Hf atom and 3 Cl fewer", "formula": "Hf₃₆C₁₅H₂₁O₆₆Cl₂₁", "other_starts_relaxed_by_dft_lie_higher_by_eV": [0.21, 0.21, 0.43, 1.41, 1.41, 1.43], "bonded_neighbours_Å": {"Hf107": "O124 2.02, O104 2.05, O138 2.10, O118 2.12, O132 2.13, O146 2.22, Cl109 2.78"}, "bonds_that_tie_it_to_the_surface_Å": {"Hf107": [2.05, 2.78]}, "ligands'_bonds_to_metal_atoms_Å": ["acac: O118–Hf107 2.12, O124–Hf107 2.02", "acac: O132–Hf107 2.13, O138–Hf107 2.10", "acac: O146–Hf101 2.40, O146–Hf107 2.22, O152–Hf96 2.06"], "rise_from_its_starting_place_Å": 0.03, "bader_charges_e": {"Hf107": 2.74, "O118": -1.24, "O124": -1.24, "O132": -1.25, "O138": -1.26, "O146": -1.3, "O152": -1.29, "sum over the ligands": -1.96}, "gap_eV": {"r²SCAN+rVV10": 2.67, "HSE06-D3(BJ)": 3.53}, "band_edges_from_the_vacuum_eV": {"r²SCAN+rVV10": {"highest_filled": -5.05, "lowest_empty": -2.38}, "HSE06-D3(BJ)": {"highest_filled": -5.54, "lowest_empty": -2.01}}, "dipole_e_Å": 1.84, "positions_Å": "Hf96 2.68 12.99 14.69; Hf101 5.11 10.72 14.97; O104 3.83 9.10 15.71; Hf107 4.24 8.69 17.68; Cl109 6.55 8.74 16.13; O118 2.47 7.54 17.49; C119 1.74 7.11 18.44; C120 1.22 5.72 18.36; C121 1.46 7.89 19.58; C122 2.10 9.09 19.84; C123 1.65 10.01 20.92; O124 3.13 9.50 19.17; H125 2.06 5.06 18.59; H126 0.87 5.47 17.36; H127 0.41 5.54 19.06; H128 0.67 7.57 20.24; H129 0.84 9.59 21.51; H130 1.30 10.93 20.44; H131 2.49 10.28 21.56; O132 5.96 8.98 18.89; C133 6.74 8.27 19.62; C134 8.09 8.83 19.91; C135 6.37 7.01 20.10; C136 5.23 6.39 19.64; C137 4.75 5.09 20.20; O138 4.48 6.87 18.71; H139 8.72 8.64 19.03; H140 8.55 8.34 20.76; H141 8.05 9.91 20.04; H142 7.02 6.49 20.79; H143 4.51 4.40 19.39; H144 5.48 4.64 20.87; H145 3.82 5.28 20.75; O146 4.69 10.84 17.33; C147 4.75 11.68 18.33; C148 6.04 11.82 19.07; C149 3.65 12.41 18.76; C150 2.58 12.84 17.98; C151 1.49 13.64 18.61; O152 2.51 12.71 16.72; H153 5.97 11.28 20.02; H154 6.22 12.88 19.28; H155 6.86 11.40 18.50; H156 3.75 12.88 19.73; H157 0.52 13.25 18.29; H158 1.54 13.65 19.70; H159 1.57 14.67 18.23"}, {"state": "Hacac", "formula": "C₅H₈O₂", "bonded_neighbours_Å": {"H1": "O8 1.03"}, "bader_charges_e": {"H1": 0.65, "O8": -1.2}}, {"state": "HCl", "formula": "HCl", "bonded_neighbours_Å": {"H1": "Cl2 1.28"}, "bader_charges_e": {"H1": 0.29, "Cl2": -0.29}}, {"state": "the surface without its Hf atom and 4 Cl", "formula": "Hf₃₅O₆₀Cl₂₀", "other_starts_relaxed_by_dft_lie_higher_by_eV": [0.0, 0.34, 0.34, 0.5], "bonded_neighbours_Å": {"Cl115": "Hf94 2.48, Hf101 2.60", "O104": "Hf88 1.93, Hf101 1.98", "Hf101": "O104 1.98, O98 1.98, O77 2.00, O93 2.15, O87 2.29, Cl115 2.60", "Hf94": "O99 2.06, O85 2.11, O82 2.12, O93 2.16, O73 2.22, Cl115 2.48, Cl111 2.68", "Cl108": "Hf59 2.53, Hf89 2.55", "Cl109": "Hf95 2.54, Hf100 2.62", "Hf88": "O104 1.93, O84 2.08, O92 2.14, O79 2.20, O72 2.24, O87 2.26, Cl113 2.69"}, "gap_eV": {"r²SCAN+rVV10": 3.48, "HSE06-D3(BJ)": 4.45}, "dipole_e_Å": 0.34, "positions_Å": "Hf88 2.24 9.04 14.48; Hf89 7.80 5.41 14.71; Hf94 8.46 9.37 14.71; Hf101 5.12 10.62 14.81; O104 3.85 9.27 15.52; Cl108 5.81 6.82 13.96; Cl109 3.71 5.14 16.27; Cl115 6.57 9.03 16.29"}, {"state": "HfCl(acac)₃", "formula": "HfC₁₅H₂₁O₆Cl", "other_starts_relaxed_by_dft_lie_higher_by_eV": [0.09], "bonded_neighbours_Å": {"Hf1": "O23 2.12, O37 2.12, O17 2.14, O31 2.14, O3 2.15, O9 2.15, Cl2 2.43"}, "bader_charges_e": {"Hf1": 2.75, "Cl2": -0.71, "O3": -1.24, "O9": -1.26, "O17": -1.25, "O23": -1.24, "O31": -1.25, "O37": -1.23}, "homo_lumo_gap_eV": {"r²SCAN+rVV10": 3.53, "HSE06-D3(BJ)": 4.35}, "positions_Å": "Hf1 10.48 10.49 10.50; Cl2 10.32 8.87 8.69; O3 11.16 11.82 8.96; C4 10.63 12.37 7.95; C5 11.58 12.99 6.97; C6 9.25 12.42 7.72; C7 8.33 11.88 8.62; C8 6.86 11.98 8.35; O9 8.65 11.28 9.70; H10 12.25 13.67 7.50; H11 11.07 13.53 6.17; H12 12.20 12.20 6.54; H13 8.89 12.91 6.83; H14 6.37 12.44 9.21; H15 6.45 10.97 8.25; H16 6.63 12.55 7.45; O17 11.00 8.73 11.60; C18 12.05 8.03 11.71; C19 11.86 6.63 12.21; C20 13.33 8.51 11.39; C21 13.53 9.82 10.96; C22 14.91 10.35 10.74; O23 12.58 10.64 10.74; H24 11.27 6.66 13.13; H25 12.80 6.12 12.39; H26 11.28 6.08 11.47; H27 14.18 7.87 11.53; H28 15.05 11.25 11.35; H29 15.00 10.66 9.70; H30 15.68 9.62 10.98; O31 10.59 12.29 11.64; C32 9.72 12.91 12.34; C33 10.07 14.33 12.68; C34 8.53 12.34 12.78; C35 8.23 10.99 12.59; C36 6.97 10.41 13.15; O37 8.98 10.18 11.96; H38 9.31 14.80 13.31; H39 10.18 14.90 11.76; H40 11.03 14.35 13.19; H41 7.85 12.95 13.37; H42 7.21 9.52 13.73; H43 6.34 10.08 12.31; H44 6.41 11.12 13.76"}, {"state": "HfCl₄", "formula": "HfCl₄", "bonded_neighbours_Å": {"Hf1": "Cl5 2.30, Cl4 2.30, Cl2 2.30, Cl3 2.30"}, "bader_charges_e": {"Hf1": 2.39, "Cl5": -0.6}}]}, "notes_on_the_results": {"doubts": ["In the surface with 3 acac on its Hf atom and 3 Cl fewer the ligands come within 2.4 Å of their periodic images, so its energy is that of a crowded layer."]}, "run_times": ["r²SCAN+rVV10 relaxation in our DFT code, with the learned potential PET-MAD choosing the steps, 31 runs (115 to 159 atoms): 49 to 326 s each on 16 vCPUs (AMD EPYC, AMD EPYC 9755, Intel Xeon).", "r²SCAN+rVV10 single point in our DFT code, with a search for lower electronic states, 31 runs (115 to 159 atoms): 109 to 816 s each on 16 vCPUs (AMD EPYC, AMD EPYC 9755, Intel Xeon).", "search for low forms with the learned potential PET-MAD and D3(BJ), 6 runs (115 to 159 atoms): 1,893 to 5,181 s each on 16 vCPUs (AMD EPYC, Intel Xeon).", "search for low forms with the learned potential PET-MAD and D3(BJ), 5 runs (115 to 146 atoms): 1,703 to 2,855 s each on 32 vCPUs (AMD EPYC, Intel Xeon).", "rev-vdW-DF2 single point in our DFT code, with a search for lower electronic states, 5 runs (115 to 159 atoms): 59 to 230 s each on 16 vCPUs (AMD EPYC, AMD EPYC 9755).", "RPBE single point in our DFT code, with a search for lower electronic states, 5 runs (115 to 159 atoms): 42 to 152 s each on 16 vCPUs (AMD EPYC, AMD EPYC 9755).", "HSE06-D3(BJ) single point in our DFT code, with a search for lower electronic states, 2 runs (120 to 159 atoms): 22 to 28 s each on one H100.", "ωB97M-V single point in our DFT code, with a search for lower electronic states, 2 runs (120 to 159 atoms): 77 to 88 s each on one H100.", "HSE06-D3(BJ) single point in our DFT code, with a search for lower electronic states, 2 runs (115 to 146 atoms): 547 to 1,045 s each on 16 vCPUs (AMD EPYC).", "ωB97M-V single point in our DFT code, with a search for lower electronic states, 2 runs (115 to 146 atoms): 2,744 to 5,894 s each on 16 vCPUs (AMD EPYC, Intel Xeon).", "search for a molecule's low forms with the learned potential OrbMol-v2, 4 runs (2 to 44 atoms): 9 to 342 s each on 8 vCPUs (AMD EPYC, Intel Xeon).", "r²SCAN+rVV10 relaxation of a molecule in our DFT code, with the learned potential OrbMol-v2 choosing the steps, 5 runs (2 to 44 atoms): 13 to 99 s each on 16 vCPUs (AMD EPYC).", "r²SCAN+rVV10 single point of a molecule in our DFT code, with a search for lower electronic states, 3 runs (2 to 15 atoms): 37 to 48 s each on 8 vCPUs (AMD EPYC).", "rev-vdW-DF2 single point of a molecule in our DFT code, with a search for lower electronic states, 3 runs (2 to 15 atoms): 21 to 30 s each on 8 vCPUs (AMD EPYC).", "RPBE single point of a molecule in our DFT code, with a search for lower electronic states, 3 runs (2 to 15 atoms): 9 to 18 s each on 8 vCPUs (AMD EPYC).", "HSE06-D3(BJ) single point of a molecule in our DFT code, with a search for lower electronic states, 2 runs (15 to 44 atoms): 13 to 15 s each on one H200.", "ωB97M-V single point of a molecule in our DFT code, with a search for lower electronic states, 3 runs (5 to 44 atoms): 16 to 34 s each on one H200.", "HSE06-D3(BJ) single point of a molecule in our DFT code, with a search for lower electronic states (2 atoms): 17 s on 8 vCPUs (AMD EPYC).", "ωB97M-V single point of a molecule in our DFT code, with a search for lower electronic states (2 atoms): 60 s on 8 vCPUs (AMD EPYC).", "HSE06-D3(BJ) single point in our DFT code, with a search for lower electronic states (115 atoms): 23 s on one H200.", "ωB97M-V single point in our DFT code, with a search for lower electronic states (115 atoms): 60 s on one H200.", "r²SCAN+rVV10 single point of a molecule in our DFT code, with a search for lower electronic states, 2 runs (44 atoms): 112 to 140 s each on 16 vCPUs (AMD EPYC).", "rev-vdW-DF2 single point of a molecule in our DFT code, with a search for lower electronic states (44 atoms): 54 s on 16 vCPUs (AMD EPYC).", "RPBE single point of a molecule in our DFT code, with a search for lower electronic states (44 atoms): 33 s on 16 vCPUs (AMD EPYC).", "HSE06-D3(BJ) single point of a molecule in our DFT code, with a search for lower electronic states (5 atoms): 12 s on one H100."]}